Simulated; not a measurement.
{"formula": "La5Sc4Ga4", "space_group": "I4/m", "property": "Bader charges", "method": {"name": "r²SCAN, with Bader's analysis of an all-electron density by linearised augmented plane waves (LAPW), on the structure that was relaxed by PAW", "program": "The DFT code, after a first analysis in the DFT code", "known_error": "LAPW is used since a first analysis by PAW showed a very flat density between the atoms. There a small change of the density can create, remove or multiply the electrons outside the atoms, and the DFT code warns that even a small error or strain can change an atom's charge by over 1 e. We give no figure for LAPW's own error, and these values are for one functional, one volume and one k-mesh, and for its default basis. A larger basis can still change or remove a faint maximum."}, "notes": ["Sites are numbered by element in the order of the structure's list, and are given only where an element's atoms differ by 0.05 e or more.", "A Bader charge is not an oxidation state: in a salt it's usually smaller, and in an alloy it also counts how the atoms share the space.", "Our own script averages the atoms' charges, and gives any maximum of the density on a bond between two like atoms of a non-metal or metalloid to those atoms.", "Electrons between the atoms, as in an electride, count as an atom's unless the density has a maximum there.", "The remaining notes are on the crystal's structure and ground state.", "r²SCAN can give a metal moments that are too large, or that the real one lacks, and can choose the wrong order."], "caution": "The crystal's structure or ground state is in some doubt; see the notes after the results.", "values": {"mean_charges_e": {"La": 1.01, "Sc": 1.01, "Ga": -2.21}, "charges_of_unlike_sites_e": {"La1": 0.64, "La2": 1.1}, "mean_basin_volumes_Å3": {"La": 29.2, "Sc": 16.9, "Ga": 36.5}, "electrons_outside_the_atoms_per_formula_unit": 0.27}, "structure": {"cell": {"a": 12.571, "c": 4.575}, "sites": [["La", "2a", 0, 0, 0], ["La", "8h", 0.2965, 0.3664, 0], ["Sc", "8h", 0.1043, 0.5788, 0], ["Ga", "8h", 0.0569, 0.2587, 0]], "relaxed_in": "r²SCAN", "starting_structure": "a calculated one from the Alexandria database"}, "ground_state": {"method": "r²SCAN", "program": "dft", "energy_above_hull_meV_per_atom": 51, "magnetic_order": "ferromagnetic", "kind_of_order_is_decided_in_this_method": false}, "notes_on_the_results": {"notes": ["The density has maxima away from the nuclei, whose 0.27 electrons per formula unit belong to no atom.", "Those maxima are faint: on the way to a nearby nucleus the density falls by at most 0.86%. The charges of a formula unit's atoms add up to the electrons outside the atoms, and so depend on them too.", "No other run in this record confirms LAPW's figures.", "The LAPW run was spin-polarised, and its cell of 13 atoms ended with an absolute magnetisation of 6.50 μB, for the first analysis's 6.47.", "The remaining notes are on the crystal's structure and ground state.", "The magnetic order is undecided, since the lowest states are too close to rank with confidence."]}, "run_times": {"this_property": ["r²SCAN single point with Bader charges (13 atoms, 324 k-points, spin-polarised): 66 s on 16 vCPUs (AMD EPYC).", "r²SCAN all-electron LAPW single point with Bader charges (13 atoms, 324 k-points, spin-polarised): 13 min on 16 vCPUs (Intel Xeon).", "Together these used 3.7 vCPU-hours."]}}